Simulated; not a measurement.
{"formula": "Tc2Br8F", "space_group": "P-1", "property": "electric field gradients and quadrupole couplings", "method": {"name": "r²SCAN+rVV10", "program": "dft", "known_error": "In our tests on 74 crystals, none a known magnet or with a U, 83 quadrupole couplings lay typically 10% from the measured ones, but small ones can be far off, and in four salts with nearly degenerate d orbitals Fe's Mössbauer splittings were mostly 1.6 to 3 times too large."}, "notes": ["The gradients are for atoms at rest. Vzz is the tensor's principal value of largest size. A coupling is the size of eQVzz/h, for the isotope's tabulated quadrupole moment Q (Stone, IAEA, INDC(NDS)-0833, 2021). A site's number counts its element's sites in the structure's order.", "The gradients are those of the magnetic state, whose order, uneven filling of the orbitals or slight distortion can give a site a gradient or an asymmetry that the structure's symmetry forbids. Where it makes a site's atoms differ, the largest is given. An NQR line leaves out the hyperfine field of that order, which would split it.", "The remaining notes are on the crystal's structure and ground state.", "Without a U, r²SCAN+rVV10 can turn an insulating oxide or halide with moments into a metal.", "r²SCAN+rVV10 can give a metal moments that are too large, or that the real one lacks, and can choose the wrong order."], "caution": "Some of these results are doubtful; see the notes after them.", "values": {"sites": {"Tc": {"Vzz_1e21_V_per_m2": -8.2, "asymmetry": 0.18, "isotope": "99Tc", "quadrupole_coupling_size_MHz": 25.6, "highest_NQR_line_MHz": 4.25}, "Br1": {"Vzz_1e21_V_per_m2": -36.8, "asymmetry": 0.45, "Vzz_axis": "at 90° to its shortest bond (to Tc)", "isotope": "79Br", "quadrupole_coupling_size_MHz": 275, "highest_NQR_line_MHz": 142}, "Br2": {"Vzz_1e21_V_per_m2": 25.6, "asymmetry": 0.44, "Vzz_axis": "towards a neighbouring Tc", "isotope": "79Br", "quadrupole_coupling_size_MHz": 191, "highest_NQR_line_MHz": 98.5}, "Br3": {"Vzz_1e21_V_per_m2": 33.4, "asymmetry": 0.34, "Vzz_axis": "towards a neighbouring Tc", "isotope": "79Br", "quadrupole_coupling_size_MHz": 249, "highest_NQR_line_MHz": 127}, "Br4": {"Vzz_1e21_V_per_m2": 25.4, "asymmetry": 0.48, "Vzz_axis": "towards a neighbouring Tc", "isotope": "79Br", "quadrupole_coupling_size_MHz": 190, "highest_NQR_line_MHz": 98.4}, "F": {"Vzz_1e21_V_per_m2": 17.2, "asymmetry": 0.15}}}, "structure": {"cell": {"a": 6.716, "b": 6.982, "c": 7.278, "alpha": 104.38, "beta": 108.96, "gamma": 90.49}, "sites": [["Tc", "2i", 0.0891, 0.7203, 0.9372], ["Br", "2i", 0.1754, 0.3705, 0.882], ["Br", "2i", 0.2188, 0.3588, 0.3706], ["Br", "2i", 0.3198, 0.8142, 0.7781], ["Br", "2i", 0.3527, 0.8166, 0.275], ["F", "1a", 0, 0, 0]], "relaxed_in": "r²SCAN+rVV10", "starting_structure": "a calculated one from the Alexandria database"}, "ground_state": {"method": "r²SCAN+rVV10", "program": "dft", "energy_above_hull_meV_per_atom": 55, "magnetic_order": "ferromagnetic", "kind_of_order_is_decided_in_this_method": false}, "notes_on_the_results": {"notes": ["By Löwdin's projections, Br1's p orbital along the axis of Vzz holds 1.92 electrons, and the two across it 1.64 each on average; Br2's p orbital along the axis of Vzz holds 1.59 electrons, and the two across it 1.82 each on average; Br3's p orbital along the axis of Vzz holds 1.52 electrons, and the two across it 1.83 each on average. These counts move charge from anions to cations, so they compare only between sites with like neighbours, and to about 0.03 electron. In our tests such counts followed large changes of a gradient, but not always those of about 10%.", "At Tc and F, a coarser mesh of k-points may change the gradient by up to a quarter, or by 0.04 × 10²¹ V/m² where it is small.", "The remaining notes are on the crystal's structure and ground state.", "The crystal's relaxation began in space group C2/m with 11 atoms in the primitive cell, and didn't keep that symmetry.", "The magnetic order is undecided, since an order that lay near or below parallel spins in rougher runs has no final run on this structure.", "The ground state's Fermi level lies about 0.3 eV below a gap of about 0.6 eV, with 1 hole between them for every 11 atoms."]}, "run_times": {"this_property": ["r²SCAN+rVV10 single point with electric field gradients, 2 runs (22 atoms, spin-polarised): 2.9 min (168 k-points) and 4.4 min (360 k-points) on 16 vCPUs (Intel Xeon).", "r²SCAN+rVV10 single point (22 atoms, 192 k-points, spin-polarised): 5.8 min on 16 vCPUs (Intel Xeon).", "Together these used 3.5 vCPU-hours."]}}